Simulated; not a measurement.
{"title": "NH₃(g) → NH₂* + H*, at the two atoms of one dimer (bare Si and bare Si) on otherwise Cl-covered Si(001)-2×1", "sort": "dissociative adsorption", "process": "epitaxy on Si from the vapour, or its doping, pretreatment or contamination", "equation": "NH₃(g) → NH₂* + H*", "surface": "Cl-covered Si(001)-2×1: rows of dimers, eight to a cell. Each dangling bond bears Cl, except at the reacting site. The site is the two atoms of one dimer (Si and Si), which are bare. What it costs to uncover a site isn't counted. In the equation, * marks a group on the surface.", "molecules": ["ammonia"], "series": [{"series": "dissociative adsorption, as the cover of the other sites changes (reaction: NH₃(g) → NH₂* + H*; crystal: Si; face: (001)-2×1; at the two atoms of one dimer (bare Si and bare Si))", "what_changes": "the cover of the other sites", "here": "Cl"}, {"series": "dissociative adsorption, as the reaction changes (crystal: Si; face: (001)-2×1; cover of the other sites: Cl; at the two atoms of one dimer (bare Si and bare Si))", "what_changes": "the reaction", "here": "NH₃(g) → NH₂* + H*"}, {"series": "dissociative adsorption, as the crystal changes (reaction: NH₃(g) → NH₂* + H*; face: (001)-2×1; cover of the other sites: Cl; site: the two atoms of one dimer)", "what_changes": "the crystal", "here": "Si, at the two atoms of one dimer (bare Si and bare Si)"}], "method": {"slab": "The slab has 7 atomic layers, and was built at the bulk's r²SCAN+rVV10 lattice constants. Its lowest two layers are held, as is the underside's ending of H. The top's reconstruction and cover were chosen, and weren't tested against others. For this record DFT relaxed all but the 64 held atoms of the slab's 158 (Si₁₁₂H₃₂Cl₁₄), in a periodic cell of 15.37 by 15.37 Å at 90° (2.36 nm²) that is 25 Å high. Any DFT that went into making the slab beforehand, as for its lattice constants, was done in our DFT code, another plane-wave PAW code.", "dft": "Plane-wave PAW DFT in VASP 6.6.1, with a cutoff of 500 eV, the single k-point (0.25, 0.25), Gaussian smearing of 0.02 eV and a dipole correction. Each gas is one molecule in a box, at the same cutoff. The PAW datasets are VASP's Cl_h, H_GW, N_GW_new and Si, whose projectors are applied in real space on slabs. Structures were converged on r²SCAN+rVV10's own forces, to 0.03 eV/Å unless a doubt says otherwise, by our optimiser, in which a learned potential only chooses the next point. Each energy is then a single point from a fresh start, with its total moment held at a whole number. Where a closed shell on a slab had orbitals that polarise easily, or a narrow gap, a start with opposed moments was tried too, and a triplet if that won, if the gap was narrow or, in r²SCAN+rVV10, if one atom had filled and empty levels close together. A molecule with a small gap was tried at other total moments. Other methods began from r²SCAN+rVV10's moments, and on a slab kept an open shell's total. The lowest state is given, and that search can miss a lower one. The values in HSE06-D3(BJ), rev-vdW-DF2 and RPBE are such single points on r²SCAN+rVV10's structures, and not those methods' own minima or saddles. RPBE has no dispersion term, so can put a state that dispersion binds, as it does a large adsorbed molecule, far too high. Short launches in RPBE start each run, seed its spins, and print the charges of r²SCAN+rVV10's orbitals, which they then hold still. Their energies and forces, of which VASP can warn, aren't used.", "search": "Paths were searched with the potential PET-MAD (PET-MAD-S 1.6, learned from r²SCAN without spin), with D3(BJ) added. From 2 choices of reacting atoms it relaxed 101 poses with the bonds half made, tried to climb from 7 of them to saddles, and drove the bonds from 10 other starts, and found 16 paths, repeats included. One of the lowest paths was then tried in DFT. Each saddle has a negative curvature in DFT, and was followed down on both sides. A lower path, or another reaction altogether, may exist. Any barrier between the gas and the path's start wasn't searched for in DFT.", "clusters": "A value “on a cluster” is the slab's in HSE06-D3(BJ), plus the named method's less HSE06-D3(BJ)'s on H15NSi9, which is cut from each structure around the reacting atoms, with H on its 12 cut bonds. A gas is its own cluster. Those runs are PySCF's, all-electron and scalar-relativistic (X2C), with density fitting and no counterpoise correction. The functionals are in x2c-TZVPPall with added diffuse functions, and the VV10 and rVV10 terms are evaluated on densities that were converged without them. CCSD(T) is on restricted Hartree–Fock orbitals in x2c-TZVPPall, with a frozen core, and without the empty natural orbitals that MP2 and HSE06 hardly fill. MP2 adds those orbitals and the step to x2c-QZVPPall with diffuse functions, without extrapolating. Whatever the cluster leaves out, such as most of a molecule's binding by dispersion, stays the hybrid's. As a test of the cut, the change from r²SCAN+rVV10 to HSE06-D3(BJ) in the barrier differs by 0.03 eV between cluster and slab, or 3% of that value. In six other cases, ωB97M-V's values on a cluster lay a mean 0.07 eV (6%) from its values on the whole slab in our DFT code, mostly binding more, and 0.19 eV (25%) for one adsorption.", "zero_point_terms": "They are harmonic, from the vibrations of 10 atoms at and around the reacting bonds, with all the others held. Each is for r²SCAN+rVV10's own states, and needn't suit a method whose value is between others. DFT's are from central differences of 0.03 Å, which soften the turning of an X–H, so that a free H₂'s or HF's reads up to about 200i cm⁻¹. "}, "known_errors": ["This sort of step missed our check against measurements. Against 3 measured activation energies of hydrides' and HCl's sticking on Si(001) and Ge(001), with zero-point terms added and the lowest of our mechanisms for each, r²SCAN+rVV10 was off by 0.33 eV on average (98% of their mean size), and too low in each. On the same structures the error was 0.26 eV (77%) in HSE06-D3(BJ), 0.21 eV (62%) in rev-vdW-DF2, 0.19 eV (57%) in RPBE. An apparent activation energy of sticking is only a rough measure of the saddle's energy from the gas. These checks, and any counts of repeated searches, are from calculations in our DFT code, another code. On our DFT code's structures for 81 cases, VASP's barriers and energies differed from that code's by a mean 0.016 eV in r²SCAN+rVV10 (1.4% of their mean size), by 0.009 eV or less in HSE06-D3(BJ) and RPBE (under 1%), and by 0.031 eV in rev-vdW-DF2 (3%). In the 38 quickest of 64 cases that were repeated whole, r²SCAN+rVV10's values differed by a median 0.013 eV (1%). But three of those searches ended with another path or site, and had values up to fourfold, or 1.5 eV, apart.", "In 94 random steps of this kind, a second search with two to four times the tries found a path more than 0.1 eV lower, or one with no barrier, in 6, where barriers averaged 1.0 eV. Six slower ones hadn't ended, and neither search can find a mechanism that wasn't among its routes.", "In our DFT code, a finer k-mesh moved barriers and reaction energies by under 0.01 eV on average (under 1%), and by 0.17 eV at most.", "Energies are electronic ones, extrapolated to no smearing, with no zero-point, thermal or entropy terms and no spin–orbit coupling. They hold for this slab and coverage, and the slab's size wasn't varied for this case."], "reacting_bonds": {"site_and_mechanism": "NH₂ goes to a surface Si atom and H to the other", "bonds_to_form": ["N159–Si12", "H160–Si11"], "bonds_to_break": ["N159–H160"]}, "outcome": "One saddle was found on the path.", "values": [{"quantity": "barrier", "definition": "The energy of the saddle less that of the adsorbed complex. The path itself starts 0.07 eV above the latter, and no barrier between those two was calculated.", "eV": {"r²SCAN+rVV10": 1.05, "CCSD(T) on a cluster": 1.25, "HSE06-D3(BJ)": 1.17, "rev-vdW-DF2": 1.06, "RPBE": 1.04, "ωB97M-V on a cluster": 1.3}, "agreement": "The slab's 3 methods with dispersion span 0.12 eV, or 11% of r²SCAN+rVV10's value.", "zero_point_term_to_add_eV": {"r²SCAN+rVV10": -0.21}}, {"quantity": "saddle's energy from the gas", "definition": "The energy of the saddle less that of the reactants apart. It's negative where the saddle lies below the gas's level.", "eV": {"r²SCAN+rVV10": -0.93, "CCSD(T) on a cluster": -0.69, "HSE06-D3(BJ)": -0.83, "rev-vdW-DF2": -0.82, "RPBE": -0.35, "ωB97M-V on a cluster": -0.73}, "agreement": "The slab's 3 methods with dispersion agree on the sign, and span 0.11 eV, or 12% of r²SCAN+rVV10's value. RPBE, without dispersion, has the same sign as r²SCAN+rVV10.", "zero_point_term_to_add_eV": {"r²SCAN+rVV10": -0.06}}, {"quantity": "reverse barrier", "definition": "The energy of the saddle less that of the path's end.", "eV": {"r²SCAN+rVV10": 1.72, "CCSD(T) on a cluster": 1.91, "HSE06-D3(BJ)": 1.72, "rev-vdW-DF2": 1.57, "RPBE": 1.6, "ωB97M-V on a cluster": 1.95}, "agreement": "The slab's 3 methods with dispersion span 0.15 eV, or 9% of r²SCAN+rVV10's value.", "zero_point_term_to_add_eV": {"r²SCAN+rVV10": -0.05}}, {"quantity": "adsorption energy", "definition": "The energy of the adsorbed complex less that of the reactants apart. It's negative where the gas binds. In that state Si12–N159 formed already, though none of the step's bonds has parted. Only places near the reacting sites were searched.", "eV": {"r²SCAN+rVV10": -1.97, "CCSD(T) on a cluster": -1.94, "HSE06-D3(BJ)": -2.0, "rev-vdW-DF2": -1.88, "RPBE": -1.39, "ωB97M-V on a cluster": -2.03}, "agreement": "The slab's 3 methods with dispersion agree on the sign, and span 0.12 eV, or 6% of r²SCAN+rVV10's value. RPBE, without dispersion, has the same sign as r²SCAN+rVV10.", "zero_point_term_to_add_eV": {"r²SCAN+rVV10": 0.15}}, {"quantity": "reaction energy", "definition": "The energy of the path's end less that of the reactants apart. It's negative where the step releases energy. The product is the minimum in which this path ends, and may not be the lowest.", "eV": {"r²SCAN+rVV10": -2.65, "CCSD(T) on a cluster": -2.6, "HSE06-D3(BJ)": -2.55, "rev-vdW-DF2": -2.39, "RPBE": -1.95, "ωB97M-V on a cluster": -2.68}, "agreement": "The slab's 3 methods with dispersion agree on the sign, and span 0.26 eV, or 10% of r²SCAN+rVV10's value. RPBE, without dispersion, has the same sign as r²SCAN+rVV10.", "zero_point_term_to_add_eV": {"r²SCAN+rVV10": -0.01}}], "rate_constants": {"about": "log₁₀ of rates in s⁻¹ over one saddle at one site, by harmonic transition-state theory. Each takes its method's energies, and r²SCAN+rVV10's quantum vibrations of the atoms that the zero-point terms cover, with those under 50 cm⁻¹ raised to that. The spread is that of the methods with dispersion. It isn't the whole error, since tunnelling, other paths, anharmonic motion and the other atoms' entropy are left out. None is given where a barrier is too low for the theory, or from a molecule that the method binds by under 3kT. They haven't been checked against measurements, and aren't rates of growth or etching.", "tables": [{"of": "From the adsorbed complex over the saddle. The molecule can desorb instead, so this doesn't rank gases by how readily they react.", "rates": [{"celsius": 400, "log10_per_second": {"r²SCAN+rVV10": 6.3, "CCSD(T) on a cluster": 4.8, "HSE06-D3(BJ)": 5.4, "rev-vdW-DF2": 6.2, "RPBE": 6.4, "ωB97M-V on a cluster": 4.4}, "spread_in_decades": 1.9}, {"celsius": 600, "log10_per_second": {"r²SCAN+rVV10": 7.9, "CCSD(T) on a cluster": 6.7, "HSE06-D3(BJ)": 7.2, "rev-vdW-DF2": 7.8, "RPBE": 7.9, "ωB97M-V on a cluster": 6.4}, "spread_in_decades": 1.5}, {"celsius": 800, "log10_per_second": {"r²SCAN+rVV10": 8.8, "CCSD(T) on a cluster": 7.9, "HSE06-D3(BJ)": 8.3, "rev-vdW-DF2": 8.8, "RPBE": 8.9, "ωB97M-V on a cluster": 7.6}, "spread_in_decades": 1.2}, {"celsius": 1000, "log10_per_second": {"r²SCAN+rVV10": 9.5, "CCSD(T) on a cluster": 8.7, "HSE06-D3(BJ)": 9.0, "rev-vdW-DF2": 9.5, "RPBE": 9.6, "ωB97M-V on a cluster": 8.5}, "spread_in_decades": 1.0}]}, {"of": "Backwards from the path's end over the saddle.", "rates": [{"celsius": 400, "log10_per_second": {"r²SCAN+rVV10": 0.0, "CCSD(T) on a cluster": -1.4, "HSE06-D3(BJ)": 0.0, "rev-vdW-DF2": 1.1, "RPBE": 0.9, "ωB97M-V on a cluster": -1.8}, "spread_in_decades": 2.9}, {"celsius": 600, "log10_per_second": {"r²SCAN+rVV10": 2.9, "CCSD(T) on a cluster": 1.8, "HSE06-D3(BJ)": 2.9, "rev-vdW-DF2": 3.7, "RPBE": 3.5, "ωB97M-V on a cluster": 1.5}, "spread_in_decades": 2.2}, {"celsius": 800, "log10_per_second": {"r²SCAN+rVV10": 4.7, "CCSD(T) on a cluster": 3.8, "HSE06-D3(BJ)": 4.7, "rev-vdW-DF2": 5.4, "RPBE": 5.2, "ωB97M-V on a cluster": 3.6}, "spread_in_decades": 1.8}, {"celsius": 1000, "log10_per_second": {"r²SCAN+rVV10": 5.9, "CCSD(T) on a cluster": 5.2, "HSE06-D3(BJ)": 5.9, "rev-vdW-DF2": 6.5, "RPBE": 6.4, "ωB97M-V on a cluster": 5.0}, "spread_in_decades": 1.5}]}]}, "notes": ["HSE06-D3(BJ)'s exact exchange is on VASP's coarser grid (PRECFOCK = Fast). "], "states": {"about": "All of these are r²SCAN+rVV10's, unless a key names another method. An atom's number is its place in the cell, and a bonded neighbour is any atom within about 1.3 times the sum of the covalent radii, which at a saddle can be a mere contact. Energies count from the surface before the step, with any arriving gas far away. An imaginary wavenumber is from DFT's curvature along a direction that the optimiser's model gave, so its size is roughly a lower limit. Stiff vibrations are the harmonic ones above 1300 cm⁻¹, of the atoms around the reacting bonds alone. A slab's gap and edges are those of the whole thin slab at its k-points, surface states and underside included, so they aren't the material's own. Those points omit Γ, so they can overstate even the slab's gap, and serve only to compare states. Where a molecule has no bound empty level, its LUMO is a state of its box. The dipole is the whole cell's, and is positive where its positive end is on top. Bader's charges are left out where their basins were doubtful, and on a slab with covalent bonds between like atoms, where their signs can mislead. Hirshfeld's are on another scale, and are usually several times smaller. ", "in_order": [{"state": "the surface before the step", "is": "a minimum", "bonded_neighbours_Å": {"Si11": "Si12 2.30, Si27 2.38, Si23 2.38", "Si12": "Si11 2.30, Si28 2.33, Si24 2.33"}, "hirshfeld_charges_e": {"Si11": -0.05, "Si12": 0.11}, "gap_eV": {"r²SCAN+rVV10": 1.16, "HSE06-D3(BJ)": 1.56}, "band_edges_from_the_vacuum_eV": {"r²SCAN+rVV10": {"highest_filled": -6.06, "lowest_empty": -4.9}, "HSE06-D3(BJ)": {"highest_filled": -6.32, "lowest_empty": -4.76}}, "dipole_e_Å": -1.1}, {"state": "the arriving gas", "is": "a molecule of NH₃", "lengths_Å": {"N159–H160": 1.01}, "stiff_vibrations_per_cm": [1666, 1666, 3452, 3574, 3576], "bonded_neighbours_Å": {"N159": "H161 1.01, H162 1.01, H160 1.01", "H160": "N159 1.01"}, "hirshfeld_charges_e": {"N159": -0.3, "H160": 0.1}, "homo_lumo_gap_eV": {"r²SCAN+rVV10": 6.2, "HSE06-D3(BJ)": 6.75}}, {"state": "the adsorbed complex", "is": "a minimum off the path, the lowest that was found with the gas whole, which may lie at another site", "energy_eV": -1.97, "lengths_Å": {"N159–H160": 1.02, "N159–Si12": 1.94, "H161–Si12": 2.48}, "stiff_vibrations_per_cm": [1357, 1607, 1631, 3322, 3404, 3442], "bonded_neighbours_Å": {"Si12": "N159 1.94, Si28 2.35, Si24 2.35, Si11 2.40", "N159": "H160 1.02, H161 1.02, H162 1.03, Si12 1.94", "H160": "N159 1.02", "H161": "N159 1.02"}, "hirshfeld_charges_e": {"Si12": 0.12, "N159": -0.12, "H160": 0.15, "H161": 0.14}, "gap_eV": {"r²SCAN+rVV10": 1.36, "HSE06-D3(BJ)": 1.74}, "dipole_e_Å": -0.67}, {"state": "the path's start", "is": "a minimum", "energy_eV": -1.91, "lengths_Å": {"N159–Si12": 1.95, "H160–Si11": 3.16, "N159–H160": 1.02}}, {"state": "the saddle", "is": "a saddle", "energy_eV": -0.93, "lengths_Å": {"N159–Si12": 1.82, "H160–Si11": 1.81, "N159–H160": 1.45}, "angles_deg": {"H160–N159–Si12": 83, "N159–H160–Si11": 129}, "imaginary_wavenumber_per_cm": 1394, "stiff_vibrations_per_cm": [1536, 3423, 3519], "bonded_neighbours_Å": {"Si11": "H160 1.81, Si27 2.36, Si23 2.36, Si12 2.39", "Si12": "N159 1.82, Si28 2.34, Si24 2.34, Si11 2.39", "N159": "H161 1.02, H162 1.02, Si12 1.82", "H160": "Si11 1.81"}, "hirshfeld_charges_e": {"Si11": -0.04, "Si12": 0.13, "N159": -0.2, "H160": 0.03}, "gap_eV": {"r²SCAN+rVV10": 1.71, "HSE06-D3(BJ)": 2.13}, "dipole_e_Å": -0.82}, {"state": "the path's end", "is": "a minimum", "energy_eV": -2.65, "lengths_Å": {"N159–Si12": 1.71, "H160–Si11": 1.49, "N159–H160": 3.82}, "stiff_vibrations_per_cm": [1554, 2174, 3524, 3616], "bonded_neighbours_Å": {"Si11": "H160 1.49, Si27 2.36, Si23 2.36, Si12 2.44", "Si12": "N159 1.71, Si24 2.36, Si28 2.36, Si11 2.44", "N159": "H161 1.01, H162 1.01, Si12 1.71", "H160": "Si11 1.49"}, "hirshfeld_charges_e": {"Si11": 0.07, "Si12": 0.16, "N159": -0.3, "H160": -0.06}, "gap_eV": {"r²SCAN+rVV10": 1.82, "HSE06-D3(BJ)": 2.27}, "dipole_e_Å": -0.91}]}, "structures": {"about": "Positions in Å of the reacting groups and the atoms that hold them, with the vacuum along +z. The slab is periodic in its plane, so two bonded atoms may be printed a cell apart. The minima and saddles are r²SCAN+rVV10's.", "the path's start": "Si11 8.26 7.69 15.30; Si12 10.61 7.69 14.85; Si23 7.81 5.87 13.81; Si24 11.41 5.78 13.72; Si27 7.81 9.50 13.81; Si28 11.41 9.60 13.72; N159 11.45 7.69 16.61; H160 10.70 7.68 17.31; H161 12.02 8.52 16.77; H162 12.03 6.86 16.77", "the saddle": "Si11 8.35 7.69 15.10; Si12 10.72 7.69 14.86; Si23 7.78 5.81 13.79; Si24 11.44 5.76 13.74; Si27 7.78 9.57 13.79; Si28 11.44 9.61 13.74; N159 10.82 7.69 16.68; H160 9.38 7.68 16.58; H161 11.18 8.53 17.13; H162 11.20 6.86 17.13", "the path's end": "Si11 8.42 7.69 15.01; Si12 10.86 7.69 15.03; Si23 7.79 5.79 13.77; Si24 11.42 5.79 13.75; Si27 7.79 9.58 13.77; Si28 11.42 9.59 13.75; N159 11.67 7.69 16.54; H160 7.86 7.69 16.39; H161 11.74 8.52 17.10; H162 11.75 6.85 17.09"}, "run_times": ["relaxations with the learned potential PET-MAD and D3(BJ) (158 atoms): 81 s on 8 vCPUs (AMD EPYC).", "search for the step's paths with the learned potential PET-MAD and D3(BJ) (162 atoms): 3,126 s on 16 vCPUs (AMD EPYC).", "single points of a molecule or a capped cluster in HSE06-D3(BJ), ωB97M-V, r²SCAN+rVV10, in a triple-zeta basis, in PySCF, 2 runs (4 to 21 atoms): 12 to 257 s each on 8 vCPUs (AMD EPYC).", "CCSD(T) of a molecule or a capped cluster in a triple-zeta basis, with MP2 in a quadruple-zeta one, in PySCF, 4 runs (21 to 25 atoms): 1,186 to 1,586 s each on 16 vCPUs (AMD EPYC, Intel Xeon).", "CCSD(T) of a molecule or a capped cluster in a triple-zeta basis, with MP2 in a quadruple-zeta one, in PySCF (4 atoms): 9 s on 8 vCPUs (AMD EPYC).", "single points of a molecule or a capped cluster in HSE06-D3(BJ), ωB97M-V, r²SCAN+rVV10, in a triple-zeta basis, in PySCF, 3 runs (25 atoms): 294 to 380 s each on 16 vCPUs (AMD EPYC)."]}